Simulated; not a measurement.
{"material": "amorphous In₀.₈Ga₀.₂O₁.₅ on InP", "family": "amorphous insulators on silicon, germanium and other cubic channels", "design": {"channel": "InP", "host": "In", "guest": "Ga", "share": 0.2, "nitrogen": 0}, "what": "one periodic stack of amorphous In₀.₈Ga₀.₂O₁.₅ and InP(001), with two interfaces", "formula": "Ga13In101O111P40", "method": "A stack is periodic, with two abrupt interfaces on InP(001), and has no native oxide, interlayer, hydrogen or fixed charge. Both of the channel's faces end in In. The insulator has just enough extra anions to take the electrons of the faces' cut bonds. The insulator was melted and quenched between the faces by the learned potential PET-MAD, with every mass set to 25 u, under restraints that keep the channel whole, its back bonds free of anions, the anions apart and the film unpolarised. Then r²SCAN relaxed it for up to about eight steps at one k-point, with the channel's inner planes held, and lined up the two sides by the potentials at their atoms. The insulator's edges are medians over 6 cells of the glass alone, which PET-MAD quenched and r²SCAN relaxed. They are from PBE0 with 1/ε∞ of exact exchange, in one snapshot of PET-MAD's zero-point and 300 K vibrations. The channel's edges are HSE06's at r²SCAN's lattice, with the valence edge raised as spin–orbit coupling raises r²SCAN's. The code is our DFT code, but for the channel's lattice and spin–orbit shift and the glass's ε∞, which are VASP's.", "check_against_measurements": {"summary": "This method failed its check, against internal photoemission from one group on 12 channels and photoemission from seven groups on silicon. Between channels, a change in the insulator's conduction edge over the channel's valence edge was 0.68 eV off (root mean square), where 0.5 was allowed and predicting no change gives 0.70. A change of insulator was 0.69 eV off for electrons, against 0.64, and 0.87 for holes, against 0.92. Without silica, both were about twice as far off as predicting no change. Against internal photoemission, the conduction edges of insulators other than silica lay 0.5 eV too low on silicon, on average, and 0.5 eV too high on germanium. Barriers for holes were 0.7 eV too high on average, and Al₂O₃'s and HfO₂'s on silicon 0.9 to 2.3 eV too high. Nine of the alloy channels weren't compared, SiGe among them. The channel's gap, which the barrier for electrons subtracts, is unchecked, as are the density, the permittivity and the bonds.", "properties": {}}, "caveats": ["The potential feels no long-range field, and it sets where the ions near the interface end up, and so the interface's dipole. Melting eight pairs again in r²SCAN moved their mean barriers by up to 0.7 eV, and the standard errors leave that out.", "A stack has a gap if r²SCAN gives it over 0.3 eV at its one k-point. The others are averaged in, and the mean is unsound if they are the majority.", "By our own rule, a cell is partly crystallised if its cations' strongest Bragg peak is over half a perfect crystal's. Glassy ones have 0.15 to 0.4 of it, and some lie between.", "The hybrid's gaps of these glasses can miss those of real films by about 2 eV either way. Silica's is 9.9 eV against a measured 8.9 (Afanas'ev and Stesmans, 2000)."], "this_stack": {"electron_barrier_ev": -1.084, "hole_barrier_ev": 2.552, "r2scan_gap_at_one_k_point_ev": 0.382}, "mean_of_all_stacks": {"electron_barrier_ev": -1.061, "hole_barrier_ev": 2.53, "percent_with_a_gap": 60.0}, "partly_crystallised": false, "strongest_bragg_peak_of_the_cations": 0.179, "mean_atom_of_the_channel_faces": {"bonds_to_insulator_anions": 2.625, "bonds_to_insulator_cations": 0.0, "bonds_along_the_face": 0.0, "share_with_under_four_bonds": 0.0}, "largest_force_left_ev_angstrom": 0.095, "quench_ps": 13.8, "structure_from_learned_potential": {"lattice_angstrom": [[11.81, 0.0, 0.0], [0.0, 11.81, 0.0], [0.0, 0.0, 34.316]], "sites_fractional": [["In", 0.9888, 0.9877, 0.4416], ["In", 0.2597, 0.2633, 0.4407], ["In", 0.0293, 0.4847, 0.4251], ["In", 0.2516, 0.7357, 0.4358], ["In", 0.4895, 0.9691, 0.4281], ["In", 0.7811, 0.2758, 0.4295], ["In", 0.5243, 0.5163, 0.4391], ["In", 0.748, 0.7596, 0.4272], ["P", 0.1445, 0.3601, 0.3815], ["P", 0.3743, 0.1253, 0.3935], ["P", 0.1223, 0.8723, 0.3952], ["P", 0.3841, 0.621, 0.3902], ["P", 0.6287, 0.379, 0.3917], ["P", 0.8826, 0.1213, 0.3904], ["P", 0.6236, 0.8727, 0.3817], ["P", 0.8825, 0.6229, 0.3905], ["In", 0.0008, 0.2475, 0.3442], ["In", 0.2467, 0.0017, 0.3487], ["In", 0.0014, 0.7513, 0.3469], ["In", 0.2574, 0.5039, 0.3447], ["In", 0.4991, 0.2486, 0.3476], ["In", 0.7538, 0.0049, 0.3449], ["In", 0.495, 0.745, 0.3437], ["In", 0.7534, 0.5043, 0.3461], ["P", 0.125, 0.125, 0.3011], ["P", 0.375, 0.375, 0.3011], ["P", 0.125, 0.625, 0.3011], ["P", 0.375, 0.875, 0.3011], ["P", 0.625, 0.125, 0.3011], ["P", 0.875, 0.375, 0.3011], ["P", 0.625, 0.625, 0.3011], ["P", 0.875, 0.875, 0.3011], ["In", 0.0, 0.0, 0.2581], ["In", 0.25, 0.25, 0.2581], ["In", 0.0, 0.5, 0.2581], ["In", 0.25, 0.75, 0.2581], ["In", 0.5, 0.0, 0.2581], ["In", 0.75, 0.25, 0.2581], ["In", 0.5, 0.5, 0.2581], ["In", 0.75, 0.75, 0.2581], ["P", 0.125, 0.375, 0.2151], ["P", 0.375, 0.125, 0.2151], ["P", 0.125, 0.875, 0.2151], ["P", 0.375, 0.625, 0.2151], ["P", 0.625, 0.375, 0.2151], ["P", 0.875, 0.125, 0.2151], ["P", 0.625, 0.875, 0.2151], ["P", 0.875, 0.625, 0.2151], ["In", 0.0, 0.25, 0.1721], ["In", 0.25, 0.0, 0.1721], ["In", 0.0, 0.75, 0.1721], ["In", 0.25, 0.5, 0.1721], ["In", 0.5, 0.25, 0.1721], ["In", 0.75, 0.0, 0.1721], ["In", 0.5, 0.75, 0.1721], ["In", 0.75, 0.5, 0.1721], ["P", 0.125, 0.125, 0.1291], ["P", 0.375, 0.375, 0.1291], ["P", 0.125, 0.625, 0.1291], ["P", 0.375, 0.875, 0.1291], ["P", 0.625, 0.125, 0.1291], ["P", 0.875, 0.375, 0.1291], ["P", 0.625, 0.625, 0.1291], ["P", 0.875, 0.875, 0.1291], ["In", 0.9876, 0.0091, 0.083], ["In", 0.2447, 0.2585, 0.0856], ["In", 0.0049, 0.4948, 0.0851], ["In", 0.2575, 0.7453, 0.0861], ["In", 0.5022, 0.9983, 0.0874], ["In", 0.749, 0.2493, 0.0815], ["In", 0.5077, 0.4974, 0.082], ["In", 0.7516, 0.7484, 0.0838], ["P", 0.1358, 0.383, 0.0383], ["P", 0.367, 0.1201, 0.0479], ["P", 0.1216, 0.8697, 0.0468], ["P", 0.3922, 0.6452, 0.0393], ["P", 0.6101, 0.3548, 0.0378], ["P", 0.8831, 0.1398, 0.0336], ["P", 0.6314, 0.8891, 0.0417], ["P", 0.8734, 0.6121, 0.0423], ["In", 0.0288, 0.2908, 0.9777], ["In", 0.2312, 0.0071, 0.0048], ["In", 0.0362, 0.7113, 0.0082], ["In", 0.2761, 0.5071, 0.9972], ["In", 0.4836, 0.1422, 0.9878], ["In", 0.7449, 0.0182, 0.9926], ["In", 0.4891, 0.8084, 0.9939], ["In", 0.7428, 0.4772, 0.9977], ["O", 0.8379, 0.2928, 0.5741], ["O", 0.0296, 0.7298, 0.7327], ["O", 0.1137, 0.4754, 0.6887], ["O", 0.896, 0.5759, 0.6026], ["In", 0.147, 0.0555, 0.7256], ["O", 0.3587, 0.4166, 0.6298], ["In", 0.0012, 0.9244, 0.5511], ["In", 0.4421, 0.3488, 0.5108], ["O", 0.52, 0.2824, 0.7129], ["O", 0.4927, 0.7593, 0.935], ["Ga", 0.7737, 0.4592, 0.6907], ["In", 0.0277, 0.5483, 0.7442], ["O", 0.155, 0.619, 0.9756], ["In", 0.5213, 0.4677, 0.6149], ["In", 0.324, 0.9603, 0.5887], ["In", 0.2289, 0.5069, 0.4921], ["O", 0.3572, 0.0871, 0.7286], ["O", 0.6779, 0.644, 0.9787], ["In", 0.8054, 0.412, 0.9104], ["O", 0.3266, 0.3492, 0.8712], ["O", 0.5503, 0.8068, 0.717], ["In", 0.883, 0.9207, 0.8695], ["In", 0.1081, 0.6644, 0.831], ["O", 0.5681, 0.6195, 0.5848], ["O", 0.7883, 0.8146, 0.7355], ["O", 0.1366, 0.6029, 0.4516], ["In", 0.1945, 0.6899, 0.5597], ["In", 0.451, 0.2815, 0.8335], ["O", 0.3829, 0.188, 0.941], ["In", 0.9508, 0.8253, 0.7778], ["O", 0.1648, 0.507, 0.7843], ["Ga", 0.2529, 0.8311, 0.781], ["In", 0.1512, 0.7901, 0.6901], ["Ga", 0.084, 0.0678, 0.9314], ["In", 0.361, 0.7214, 0.8701], ["In", 0.717, 0.3457, 0.5294], ["Ga", 0.885, 0.0417, 0.7221], ["O", 0.3629, 0.8819, 0.6453], ["O", 0.2839, 0.698, 0.8083], ["O", 0.4991, 0.0034, 0.8892], ["O", 0.6723, 0.0089, 0.5489], ["In", 0.4177, 0.9356, 0.7005], ["O", 0.1729, 0.1105, 0.7865], ["O", 0.113, 0.9607, 0.6727], ["O", 0.2636, 0.6635, 0.7108], ["In", 0.6137, 0.8569, 0.8988], ["In", 0.0277, 0.5484, 0.6406], ["O", 0.704, 0.6607, 0.8102], ["O", 0.731, 0.7143, 0.8933], ["O", 0.8243, 0.8997, 0.4543], ["In", 0.6575, 0.1855, 0.6998], ["In", 0.316, 0.5724, 0.7626], ["O", 0.6379, 0.6531, 0.4574], ["O", 0.36, 0.9673, 0.5238], ["O", 0.5783, 0.9535, 0.7915], ["O", 0.1203, 0.1332, 0.9792], ["O", 0.1768, 0.6516, 0.8875], ["O", 0.11, 0.5352, 0.542], ["O", 0.9837, 0.0433, 0.8411], ["O", 0.1388, 0.3639, 0.472], ["O", 0.9136, 0.3742, 0.4519], ["O", 0.9965, 0.3752, 0.7558], ["Ga", 0.7537, 0.3316, 0.6185], ["In", 0.9438, 0.2065, 0.8566], ["In", 0.6619, 0.8025, 0.7818], ["O", 0.9861, 0.9517, 0.9185], ["In", 0.8407, 0.6314, 0.8503], ["Ga", 0.8697, 0.2861, 0.7544], ["O", 0.0157, 0.2103, 0.9157], ["O", 0.0216, 0.7295, 0.6529], ["O", 0.3299, 0.279, 0.7806], ["O", 0.7346, 0.4653, 0.8523], ["O", 0.659, 0.4456, 0.9412], ["O", 0.4837, 0.5728, 0.7781], ["O", 0.9462, 0.0163, 0.5033], ["In", 0.5791, 0.5525, 0.8306], ["O", 0.1908, 0.94, 0.9489], ["O", 0.1737, 0.2347, 0.714], ["In", 0.8854, 0.7324, 0.6918], ["O", 0.5435, 0.7853, 0.5246], ["In", 0.0343, 0.3051, 0.6799], ["In", 0.7247, 0.054, 0.8036], ["In", 0.5547, 0.5884, 0.935], ["O", 0.8931, 0.5577, 0.7007], ["In", 0.1768, 0.2831, 0.8921], ["O", 0.032, 0.7539, 0.5475], ["O", 0.9987, 0.9737, 0.7477], ["O", 0.7916, 0.5172, 0.5261], ["O", 0.9304, 0.0127, 0.5951], ["O", 0.9329, 0.5242, 0.89], ["In", 0.0673, 0.5486, 0.9277], ["O", 0.0233, 0.161, 0.6442], ["O", 0.7227, 0.9922, 0.8727], ["O", 0.3275, 0.447, 0.5418], ["O", 0.084, 0.2202, 0.5392], ["O", 0.4122, 0.487, 0.9575], ["O", 0.6944, 0.1913, 0.64], ["In", 0.158, 0.0002, 0.8378], ["O", 0.7362, 0.0648, 0.7384], ["O", 0.9369, 0.187, 0.7195], ["In", 0.6922, 0.9025, 0.6911], ["O", 0.5755, 0.24, 0.5169], ["O", 0.3864, 0.8468, 0.4548], ["In", 0.2057, 0.0977, 0.5161], ["O", 0.7159, 0.7306, 0.6628], ["Ga", 0.4714, 0.9622, 0.833], ["O", 0.4138, 0.114, 0.8276], ["O", 0.2, 0.0978, 0.8892], ["O", 0.9582, 0.6391, 0.8], ["O", 0.6538, 0.5489, 0.7176], ["O", 0.5947, 0.8743, 0.6081], ["O", 0.1166, 0.1242, 0.4623], ["O", 0.8915, 0.4067, 0.9657], ["O", 0.3431, 0.1949, 0.4971], ["O", 0.5551, 0.297, 0.885], ["In", 0.4971, 0.0849, 0.5218], ["O", 0.2853, 0.6977, 0.5028], ["In", 0.0003, 0.2538, 0.4867], ["O", 0.1653, 0.9944, 0.5642], ["O", 0.6313, 0.1735, 0.8314], ["O", 0.4726, 0.625, 0.6583], ["O", 0.5044, 0.8116, 0.8491], ["O", 0.6262, 0.361, 0.5841], ["O", 0.8672, 0.3619, 0.6586], ["O", 0.1994, 0.5941, 0.6159], ["In", 0.9902, 0.2209, 0.5895], ["In", 0.8018, 0.7337, 0.949], ["In", 0.4637, 0.7507, 0.6145], ["In", 0.762, 0.0319, 0.4931], ["In", 0.6029, 0.06, 0.6127], ["In", 0.6431, 0.6258, 0.5185], ["O", 0.8044, 0.212, 0.4883], ["In", 0.9387, 0.5966, 0.5443], ["O", 0.4081, 0.9671, 0.9765], ["O", 0.6887, 0.4798, 0.6432], ["O", 0.7892, 0.2549, 0.8817], ["O", 0.7307, 0.8934, 0.9495], ["Ga", 0.5879, 0.6667, 0.6925], ["O", 0.5747, 0.4683, 0.4992], ["O", 0.7407, 0.3382, 0.728], ["In", 0.5498, 0.4317, 0.7453], ["O", 0.3392, 0.7849, 0.5729], ["O", 0.4509, 0.0852, 0.5846], ["O", 0.8298, 0.2376, 0.8037], ["O", 0.3296, 0.9456, 0.8043], ["In", 0.1034, 0.8136, 0.9129], ["O", 0.113, 0.8442, 0.8063], ["Ga", 0.649, 0.8554, 0.5573], ["O", 0.0826, 0.3024, 0.8403], ["In", 0.218, 0.4283, 0.5871], ["Ga", 0.9877, 0.0084, 0.6442], ["O", 0.8134, 0.895, 0.8087], ["O", 0.9765, 0.7181, 0.9495], ["O", 0.5715, 0.0247, 0.6768], ["O", 0.8607, 0.9608, 0.6755], ["O", 0.5905, 0.0264, 0.4733], ["Ga", 0.3947, 0.8155, 0.5089], ["O", 0.3688, 0.4497, 0.7195], ["O", 0.0773, 0.3723, 0.6159], ["O", 0.4728, 0.5798, 0.8779], ["In", 0.6338, 0.138, 0.8957], ["In", 0.3399, 0.0072, 0.918], ["Ga", 0.7074, 0.3138, 0.8343], ["O", 0.5784, 0.3796, 0.8045], ["O", 0.9729, 0.7665, 0.8662], ["In", 0.7345, 0.6362, 0.6088], ["In", 0.4286, 0.3507, 0.9217], ["O", 0.1498, 0.394, 0.9403], ["O", 0.2553, 0.8864, 0.7305], ["O", 0.2573, 0.871, 0.8788], ["In", 0.2935, 0.536, 0.6703], ["O", 0.3692, 0.4182, 0.4588], ["In", 0.3462, 0.2717, 0.7168], ["In", 0.1491, 0.3166, 0.7846], ["O", 0.7553, 0.7395, 0.5561], ["O", 0.6369, 0.1241, 0.9587], ["Ga", 0.3314, 0.1059, 0.7829]]}, "structure_after_r2scan": {"lattice_angstrom": [[11.81, 0.0, 0.0], [0.0, 11.81, 0.0], [0.0, 0.0, 34.316]], "sites_fractional": [["In", 0.9817, 0.9893, 0.4414], ["In", 0.2532, 0.2642, 0.4397], ["In", 0.0217, 0.4876, 0.423], ["In", 0.247, 0.7369, 0.434], ["In", 0.4865, 0.9679, 0.428], ["In", 0.7769, 0.2762, 0.4291], ["In", 0.5194, 0.5168, 0.4382], ["In", 0.743, 0.7605, 0.4274], ["P", 0.141, 0.3612, 0.3814], ["P", 0.3721, 0.1257, 0.3942], ["P", 0.1183, 0.8749, 0.3953], ["P", 0.3813, 0.6216, 0.3899], ["P", 0.6251, 0.3792, 0.3916], ["P", 0.8787, 0.122, 0.3903], ["P", 0.6211, 0.8737, 0.3817], ["P", 0.8776, 0.6254, 0.3903], ["In", 0.9993, 0.2463, 0.344], ["In", 0.2462, 0.0014, 0.3486], ["In", 0.0007, 0.7515, 0.3466], ["In", 0.2563, 0.5031, 0.3444], ["In", 0.4976, 0.2473, 0.3474], ["In", 0.7525, 0.0039, 0.3445], ["In", 0.4943, 0.7444, 0.3434], ["In", 0.7513, 0.5027, 0.3458], ["P", 0.125, 0.125, 0.3011], ["P", 0.375, 0.375, 0.3011], ["P", 0.125, 0.625, 0.3011], ["P", 0.375, 0.875, 0.3011], ["P", 0.625, 0.125, 0.3011], ["P", 0.875, 0.375, 0.3011], ["P", 0.625, 0.625, 0.3011], ["P", 0.875, 0.875, 0.3011], ["In", 0.0, 0.0, 0.2581], ["In", 0.25, 0.25, 0.2581], ["In", 0.0, 0.5, 0.2581], ["In", 0.25, 0.75, 0.2581], ["In", 0.5, 0.0, 0.2581], ["In", 0.75, 0.25, 0.2581], ["In", 0.5, 0.5, 0.2581], ["In", 0.75, 0.75, 0.2581], ["P", 0.125, 0.375, 0.2151], ["P", 0.375, 0.125, 0.2151], ["P", 0.125, 0.875, 0.2151], ["P", 0.375, 0.625, 0.2151], ["P", 0.625, 0.375, 0.2151], ["P", 0.875, 0.125, 0.2151], ["P", 0.625, 0.875, 0.2151], ["P", 0.875, 0.625, 0.2151], ["In", 0.0, 0.25, 0.1721], ["In", 0.25, 0.0, 0.1721], ["In", 0.0, 0.75, 0.1721], ["In", 0.25, 0.5, 0.1721], ["In", 0.5, 0.25, 0.1721], ["In", 0.75, 0.0, 0.1721], ["In", 0.5, 0.75, 0.1721], ["In", 0.75, 0.5, 0.1721], ["P", 0.125, 0.125, 0.1291], ["P", 0.375, 0.375, 0.1291], ["P", 0.125, 0.625, 0.1291], ["P", 0.375, 0.875, 0.1291], ["P", 0.625, 0.125, 0.1291], ["P", 0.875, 0.375, 0.1291], ["P", 0.625, 0.625, 0.1291], ["P", 0.875, 0.875, 0.1291], ["In", 0.9891, 0.0099, 0.0831], ["In", 0.2449, 0.2578, 0.0858], ["In", 0.0041, 0.4928, 0.0858], ["In", 0.2577, 0.7453, 0.0862], ["In", 0.4987, 0.0013, 0.0876], ["In", 0.7464, 0.2528, 0.0817], ["In", 0.5054, 0.4982, 0.0824], ["In", 0.7468, 0.7523, 0.0854], ["P", 0.1305, 0.3783, 0.0379], ["P", 0.3574, 0.1131, 0.0471], ["P", 0.1184, 0.8662, 0.0462], ["P", 0.3921, 0.6467, 0.038], ["P", 0.6023, 0.3527, 0.038], ["P", 0.8806, 0.14, 0.0322], ["P", 0.6283, 0.8911, 0.0419], ["P", 0.8611, 0.6081, 0.0443], ["In", 0.02, 0.2669, 0.9811], ["In", 0.2315, 0.9899, 0.0011], ["In", 0.023, 0.7069, 0.0125], ["In", 0.2666, 0.51, 0.9997], ["In", 0.4726, 0.1377, 0.9875], ["In", 0.7348, 0.0221, 0.993], ["In", 0.4964, 0.805, 0.9912], ["In", 0.7321, 0.4806, 0.9993], ["O", 0.8241, 0.2908, 0.5751], ["O", 0.0122, 0.7203, 0.7344], ["O", 0.0912, 0.4669, 0.6885], ["O", 0.8822, 0.5653, 0.6001], ["In", 0.1288, 0.0443, 0.7228], ["O", 0.3413, 0.4089, 0.6269], ["In", 0.9917, 0.9256, 0.5513], ["In", 0.434, 0.3496, 0.5098], ["O", 0.5021, 0.2701, 0.7146], ["O", 0.4795, 0.7521, 0.9312], ["Ga", 0.754, 0.4509, 0.6928], ["In", 0.0132, 0.5348, 0.7478], ["O", 0.1354, 0.6122, 0.9763], ["In", 0.5042, 0.4629, 0.6134], ["In", 0.3128, 0.958, 0.5874], ["In", 0.2231, 0.5086, 0.4898], ["O", 0.3341, 0.0818, 0.7223], ["O", 0.6528, 0.65, 0.9783], ["In", 0.7914, 0.4061, 0.9101], ["O", 0.3046, 0.3326, 0.8691], ["O", 0.5256, 0.7985, 0.7094], ["In", 0.8727, 0.902, 0.872], ["In", 0.1109, 0.677, 0.8342], ["O", 0.5568, 0.6151, 0.5841], ["O", 0.7636, 0.8188, 0.7326], ["O", 0.1317, 0.6038, 0.4494], ["In", 0.1845, 0.6865, 0.5582], ["In", 0.4354, 0.2615, 0.833], ["O", 0.3719, 0.1793, 0.9401], ["In", 0.9505, 0.824, 0.7794], ["O", 0.1578, 0.4794, 0.7798], ["Ga", 0.2453, 0.828, 0.7765], ["In", 0.1245, 0.778, 0.6884], ["Ga", 0.0697, 0.0511, 0.9306], ["In", 0.3657, 0.7232, 0.8781], ["In", 0.7083, 0.3445, 0.529], ["Ga", 0.8576, 0.0313, 0.7225], ["O", 0.353, 0.8811, 0.6428], ["O", 0.2651, 0.6911, 0.8012], ["O", 0.4988, 0.0005, 0.8887], ["O", 0.6641, 0.0078, 0.5507], ["In", 0.3985, 0.9278, 0.6994], ["O", 0.1655, 0.0912, 0.7844], ["O", 0.0845, 0.9496, 0.6703], ["O", 0.2446, 0.6553, 0.7074], ["In", 0.6082, 0.8594, 0.896], ["In", 0.0113, 0.5336, 0.6384], ["O", 0.6978, 0.6496, 0.81], ["O", 0.753, 0.7456, 0.8898], ["O", 0.8176, 0.902, 0.4543], ["In", 0.64, 0.1747, 0.7012], ["In", 0.2996, 0.5636, 0.7595], ["O", 0.6313, 0.6553, 0.4575], ["O", 0.3499, 0.9651, 0.5233], ["O", 0.5758, 0.9442, 0.797], ["O", 0.1174, 0.1125, 0.9775], ["O", 0.1956, 0.6778, 0.8883], ["O", 0.0982, 0.5356, 0.5394], ["O", 0.9755, 0.028, 0.845], ["O", 0.1354, 0.3625, 0.4728], ["O", 0.9097, 0.3747, 0.4507], ["O", 0.9762, 0.3605, 0.7569], ["Ga", 0.738, 0.3305, 0.6189], ["In", 0.9226, 0.1891, 0.8582], ["In", 0.661, 0.7991, 0.7844], ["O", 0.9671, 0.934, 0.9241], ["In", 0.8369, 0.6217, 0.8497], ["Ga", 0.8483, 0.2735, 0.7556], ["O", 0.9939, 0.1936, 0.9173], ["O", 0.9912, 0.7101, 0.6551], ["O", 0.3217, 0.2618, 0.7791], ["O", 0.7225, 0.4604, 0.8528], ["O", 0.6554, 0.4487, 0.9432], ["O", 0.4665, 0.5622, 0.7775], ["O", 0.9387, 0.0176, 0.5037], ["In", 0.5644, 0.5476, 0.8294], ["O", 0.1885, 0.9182, 0.9427], ["O", 0.1524, 0.228, 0.7168], ["In", 0.8622, 0.7132, 0.6967], ["O", 0.5338, 0.7856, 0.5269], ["In", 0.0118, 0.2987, 0.6833], ["In", 0.7118, 0.0503, 0.8075], ["In", 0.5343, 0.5759, 0.9369], ["O", 0.8645, 0.5458, 0.7122], ["In", 0.152, 0.2751, 0.8916], ["O", 0.0216, 0.7548, 0.5484], ["O", 0.9789, 0.9679, 0.7456], ["O", 0.7819, 0.5167, 0.5247], ["O", 0.9168, 0.0188, 0.5936], ["O", 0.921, 0.518, 0.8916], ["In", 0.0209, 0.5188, 0.9416], ["O", 0.01, 0.1604, 0.645], ["O", 0.7251, 0.0014, 0.872], ["O", 0.3186, 0.4491, 0.5405], ["O", 0.0757, 0.2229, 0.5399], ["O", 0.3944, 0.4773, 0.9576], ["O", 0.6772, 0.1943, 0.6412], ["In", 0.1516, 0.0029, 0.8385], ["O", 0.7194, 0.0692, 0.7437], ["O", 0.912, 0.1778, 0.7189], ["In", 0.6695, 0.8851, 0.6821], ["O", 0.5678, 0.2398, 0.5153], ["O", 0.3836, 0.8446, 0.4543], ["In", 0.1958, 0.1003, 0.5161], ["O", 0.7003, 0.7115, 0.6624], ["Ga", 0.4442, 0.9419, 0.8326], ["O", 0.3807, 0.0939, 0.8284], ["O", 0.1836, 0.0927, 0.8912], ["O", 0.962, 0.632, 0.8035], ["O", 0.6286, 0.5382, 0.7166], ["O", 0.5914, 0.8711, 0.6112], ["O", 0.1085, 0.1251, 0.4624], ["O", 0.8891, 0.4102, 0.9657], ["O", 0.3364, 0.1944, 0.4986], ["O", 0.536, 0.2949, 0.886], ["In", 0.4862, 0.0857, 0.5213], ["O", 0.2778, 0.6971, 0.5021], ["In", 0.9951, 0.2568, 0.4864], ["O", 0.1543, 0.9962, 0.5639], ["O", 0.6062, 0.1713, 0.8317], ["O", 0.4527, 0.6146, 0.655], ["O", 0.5046, 0.7956, 0.8486], ["O", 0.6129, 0.3603, 0.5827], ["O", 0.8556, 0.3665, 0.6591], ["O", 0.1812, 0.5885, 0.6145], ["In", 0.9775, 0.2181, 0.5893], ["In", 0.7817, 0.7387, 0.951], ["In", 0.4526, 0.7482, 0.6136], ["In", 0.7553, 0.0332, 0.4936], ["In", 0.5923, 0.062, 0.6125], ["In", 0.633, 0.626, 0.5182], ["O", 0.7982, 0.2137, 0.4885], ["In", 0.9276, 0.5985, 0.5429], ["O", 0.4026, 0.9606, 0.9738], ["O", 0.6727, 0.4709, 0.6437], ["O", 0.7708, 0.25, 0.8826], ["O", 0.698, 0.8919, 0.9515], ["Ga", 0.5642, 0.6543, 0.6909], ["O", 0.5648, 0.47, 0.4988], ["O", 0.7209, 0.3298, 0.729], ["In", 0.5316, 0.4194, 0.7461], ["O", 0.3271, 0.7814, 0.5725], ["O", 0.4412, 0.0829, 0.584], ["O", 0.8105, 0.2269, 0.8057], ["O", 0.3598, 0.9269, 0.7837], ["In", 0.082, 0.7893, 0.9206], ["O", 0.1124, 0.8508, 0.806], ["Ga", 0.6421, 0.8547, 0.5589], ["O", 0.064, 0.2781, 0.8386], ["In", 0.2021, 0.4232, 0.5833], ["Ga", 0.9624, 0.0112, 0.6441], ["O", 0.811, 0.8819, 0.8101], ["O", 0.9513, 0.7029, 0.9545], ["O", 0.5579, 0.0218, 0.6764], ["O", 0.8303, 0.9697, 0.6731], ["O", 0.5842, 0.0228, 0.4747], ["Ga", 0.3872, 0.8149, 0.5082], ["O", 0.3532, 0.442, 0.7162], ["O", 0.0645, 0.3682, 0.6133], ["O", 0.466, 0.5676, 0.879], ["In", 0.6198, 0.1372, 0.8968], ["In", 0.335, 0.0081, 0.9149], ["Ga", 0.6879, 0.3092, 0.8351], ["O", 0.5615, 0.3741, 0.8057], ["O", 0.9806, 0.7573, 0.8688], ["In", 0.7227, 0.6257, 0.6079], ["In", 0.4013, 0.3444, 0.9197], ["O", 0.13, 0.3769, 0.9412], ["O", 0.2275, 0.8795, 0.7255], ["O", 0.2987, 0.8989, 0.8639], ["In", 0.2748, 0.5277, 0.6674], ["O", 0.3629, 0.4176, 0.4576], ["In", 0.3274, 0.2656, 0.7154], ["In", 0.1349, 0.298, 0.783], ["O", 0.746, 0.737, 0.5566], ["O", 0.6278, 0.1279, 0.9595], ["Ga", 0.3243, 0.0895, 0.7782]]}, "definitions": "The barrier for holes is the channel's valence edge less the insulator's, and that for electrons is the insulator's conduction edge less the channel's. By our own rule, the glass's valence edge passes over one filled level for every 20 anions, which in oxides usually puts it 0.2 to 0.7 eV under the highest, and with nitrogen can put it further. Its conduction edge passes over up to as many empty levels that are spread over fewer than ten atoms.", "run_times": ["r²SCAN and HSE06 on the channel's crystal in our DFT code (8 atoms): 28 s on 16 vCPUs (AMD EPYC).", "melt, quench and vibrations of the glass with PET-MAD, 6 runs (115 atoms): 1,125 to 2,936 s each on 4 vCPUs (AMD EPYC, Intel Xeon).", "r²SCAN relaxation of the glass in our DFT code, 6 runs (115 atoms): 161 to 411 s each on 16 vCPUs (AMD EPYC, Intel Xeon).", "levels of the glass in our DFT code, once with HSE06 and twice with dielectric-dependent PBE0, 6 runs (115 atoms): 314 to 656 s each on 16 vCPUs (AMD EPYC, Intel Xeon).", "melt and quench of the insulator on the channel with PET-MAD, 10 runs (265 atoms): 1,167 to 1,641 s each on 16 vCPUs (AMD EPYC).", "r²SCAN relaxation of the stack in our DFT code, 10 runs (265 atoms): 251 to 533 s each on 16 vCPUs (AMD EPYC, Intel Xeon)."]}